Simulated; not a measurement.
{"formula": "Ba2PaP3", "space_group": "C2/m", "property": "spin–orbit splittings at the band edges", "method": {"name": "r²SCAN with spin–orbit coupling", "program": "dft", "known_error": "In our tests on 11 semiconductors with no atom heavier than tellurium, r²SCAN's split-off energies were typically 5% under the measured ones (in Carrier and Wei, arXiv:cond-mat/0403409), while its gaps are usually too narrow, and its spin splittings have had only one test against measurement (Sakano et al., arXiv:1205.3005)."}, "notes": ["The bands, and so the gap, were made self-consistent with spin–orbit coupling, with no atom moved.", "The crystal has an inversion, which with time reversal keeps every level twofold, so no band's spins are split.", "Coordinates of k are in the reciprocal axes of the conventional cell.", "The remaining notes are on the crystal's structure and ground state.", "Few compounds of Pa have been made, so a missing competing phase is likelier than usual."], "caution": "The crystal's structure or ground state is in some doubt; see the notes after the results.", "values": {"r²SCAN_gap_without_the_coupling_eV": 0.86, "r²SCAN_gap_with_the_coupling_eV": 0.85, "valence_top_at": "Γ", "conduction_bottom_at": "zone-boundary point k = (0, 1, 0)", "valence_spin_splitting_meV": 0, "valence_spin_splitting_coefficient_α_eV_Å": 0, "conduction_spin_splitting_meV": 0, "conduction_spin_splitting_coefficient_α_eV_Å": 0}, "structure": {"cell": {"a": 7.512, "b": 12.985, "c": 7.726, "beta": 108.99}, "sites": [["Ba", "2a", 0, 0, 0], ["Ba", "2d", 0, 0.5, 0.5], ["Ba", "4g", 0, 0.3403, 0], ["Pa", "4h", 0, 0.1676, 0.5], ["P", "4i", 0.1965, 0, 0.7049], ["P", "8j", 0.2435, 0.1862, 0.2914]], "relaxed_in": "r²SCAN+rVV10", "starting_structure": "a calculated one from the Alexandria database"}, "ground_state": {"method": "r²SCAN+rVV10", "program": "dft", "energy_above_hull_meV_per_atom": 0, "magnetic_order": "none"}, "notes_on_the_results": {"notes": ["Without the coupling, neither edge is a threefold level that lies clear of the other bands, so no split-off energy is given.", "The remaining notes are on the crystal's structure and ground state.", "At its size, the gap in r²SCAN+rVV10 is typically 20 to 40% too narrow, by our tests, and can be under half the real one."]}, "run_times": {"this_property": ["r²SCAN single point, 2 runs (12 atoms): 6 s (3×3×3 k-mesh) and 23 s (5×5×5 k-mesh) on 4 vCPUs (Intel Xeon).", "r²SCAN single point with band energies, 2 runs (12 atoms, 4×4×4 k-mesh): 6 s (bands at 46 k-points) and 12 s (bands at 137 k-points) on 16 vCPUs (AMD EPYC).", "r²SCAN single point with band energies (12 atoms, 4×4×4 k-mesh, bands at 17 k-points): 26 s on 4 vCPUs (Intel Xeon).", "r²SCAN+SOC single point with band energies (12 atoms, 45 k-points, with a search for the band edges over many further k-points): 24 s on 16 vCPUs (Intel Xeon).", "Together these used 15 vCPU-minutes."]}}